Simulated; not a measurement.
{"formula": "Mg2Pd2Zn3", "space_group": "C2/m", "property": "Bader charges", "method": {"name": "r²SCAN, with Bader's analysis of the density", "program": "our DFT code", "known_error": "In our tests on over 100 crystals, our DFT code's and VASP's mean charges of an element differed by 0.01 e in the median, and by about 0.3 e at most, in perchlorates, where our DFT code's match a calculation with all the electrons."}, "notes": ["Sites are numbered by element in the order of the structure's list, and are given only where an element's atoms differ by 0.05 e or more.", "A Bader charge is not an oxidation state: in a salt it's usually smaller, and in an alloy it also counts how the atoms share the space.", "Our own script averages the atoms' charges, and gives any maximum of the density on a bond between two like atoms of a non-metal or metalloid to those atoms.", "Electrons between the atoms, as in an electride, count as an atom's unless the density has a maximum there."], "structure": {"cell": {"a": 9.148, "b": 3.782, "c": 6.168, "beta": 95.14}, "sites": [["Mg", "4i", 0.1376, 0, 0.4264], ["Pd", "4i", 0.4277, 0, 0.2641], ["Zn", "2a", 0, 0, 0], ["Zn", "4i", 0.2813, 0, 0.8678]], "relaxed_in": "r²SCAN", "starting_structure": "a calculated one from the Alexandria database"}, "values": {"mean_charges_e": {"Mg": 1.55, "Pd": -1.44, "Zn": -0.07}, "charges_of_unlike_sites_e": {"Zn1": 0.13, "Zn2": -0.17}, "mean_basin_volumes_Å3": {"Mg": 5.9, "Pd": 24.4, "Zn": 15.3}}, "ground_state": {"method": "r²SCAN", "program": "our DFT code", "energy_above_hull_meV_per_atom": 63, "magnetic_order": "none"}, "run_times": {"this_property": ["Our DFT code, r²SCAN single point with Bader charges (7 atoms, 864 k-points): 12 s on 16 vCPUs (AMD EPYC)."]}}